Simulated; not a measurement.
{"formula": "CsMo3Se3", "space_group": "P6_3/m", "property": "Bader charges", "method": {"name": "r²SCAN+rVV10, with Bader's analysis of the density", "program": "our DFT code", "known_error": "In our tests on over 100 crystals, our DFT code's and VASP's mean charges of an element differed by 0.01 e in the median, and by about 0.3 e at most, in perchlorates, where our DFT code's match a calculation with all the electrons."}, "notes": ["A Bader charge is not an oxidation state: in a salt it's usually smaller, and in an alloy it also counts how the atoms share the space.", "Our own script averages the atoms' charges, and gives any maximum of the density on a bond between two like atoms of a non-metal or metalloid to those atoms.", "Electrons between the atoms, as in an electride, count as an atom's unless the density has a maximum there."], "caution": "The crystal's structure or ground state is in some doubt; see the notes after the results.", "structure": {"cell": {"a": 9.565, "c": 4.482}, "sites": [["Cs", "2c", "1/3", "2/3", 0.25], ["Mo", "6h", 0.0244, 0.1698, 0.25], ["Se", "6h", 0.3395, 0.2891, 0.25]], "relaxed_in": "r²SCAN+rVV10", "starting_structure": "a calculated one from the Materials Project"}, "values": {"mean_charges_e": {"Cs": 0.8, "Mo": 0.65, "Se": -0.91}, "mean_basin_volumes_Å3": {"Cs": 36.2, "Mo": 14.6, "Se": 32.5}}, "ground_state": {"method": "r²SCAN+rVV10", "program": "our DFT code", "energy_above_hull_meV_per_atom": 0, "magnetic_order": "none"}, "notes_on_the_results": {"notes": ["The remaining notes are on the crystal's structure and ground state.", "The ground state's bands, in r²SCAN+rVV10, touch or overlap only slightly, and that functional can close a real gap."]}, "run_times": {"this_property": ["Our DFT code, r²SCAN+rVV10 single point with Bader charges (14 atoms, 297 k-points): 15 s on 16 vCPUs (AMD EPYC)."]}}